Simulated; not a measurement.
{"formula": "Na3As", "space_group": "P6_3/mmc", "property": "point defect", "of": {"defect": "O on As's site"}, "method": {"name": "HSE06 supercell at one k-point, with the atoms held where r²SCAN left them after a search in PBEsol, and corrected for its size", "program": "VASP 6.6.1, with our DFT code for the band gap and the permittivities, and pydefect 0.10.1 for the correction"}, "notes": ["Charges from +1 to −1 were calculated, in a supercell of 48 atoms whose images lie 10.1 Å apart. There, at one mean-value k-point, away from Γ, VASP relaxed twelve defect structures with PBEsol, and then, with r²SCAN, the best at each charge that the defect held. A relaxation stops, often at its first step in the second functional, once it is predicted to gain under 4 meV more in the first or 8 meV in the second, and that gain is counted. One that runs out of steps may have up to 50 meV left. The size correction (after Kumagai and Oba) uses a static permittivity of 12.2 to 13.4 by axis.", "Only the nearest neighbours are listed, so longer bonds may be left out.", "A shallow level's depth isn't the hybrid's own, since the model takes its mass and permittivity from the study in r²SCAN."], "caution": "Some of these results are doubtful; see the notes after them.", "values": {"host_band_gap_eV": 0.74, "stable_charges": [1, 0], "transition_levels": [{"charges": "+1/0", "above_valence_band_eV": 0.74, "below_conduction_band_eV": 0.0, "kind": "shallow donor"}]}, "structure": {"cell": {"a": 5.04, "c": 8.976}, "sites": [["Na", "2b", 0, 0, 0.25], ["Na", "4f", "1/3", "2/3", 0.5808], ["As", "2c", "1/3", "2/3", 0.25]], "relaxed_in": "r²SCAN", "starting_structure": "a calculated one from the Materials Project"}, "ground_state": {"method": "r²SCAN", "program": "our DFT code", "energy_above_hull_meV_per_atom": 0, "magnetic_order": "none"}, "notes_on_the_results": {"notes": ["VASP then ran HSE06 on two of the defect's structures and on the perfect cell, with the atoms held. Those are the states that were stable in r²SCAN or might become so, and the hybrid hasn't tested any other charge. The valence-band top is the perfect cell's highest level, moved by r²SCAN's step from its k-point to the true top, and the gap of 0.7 eV is HSE06's by our DFT code.", "As the Fermi level rises through the gap, the defect's charge goes from +1 to 0. (+1/0) is shallow: no deeper state of its electron was found, and a hydrogen-like model with a calculated band mass of 0.12 free-electron masses binds it by under 0.01 eV. No negative state was found to be stable in the gap.", "Counting from the valence-band top, the study from r²SCAN's energies, in the same gap, has (+1/0) shallow, under 0.01 eV from the conduction-band bottom by a hydrogen-like model.", "At a charge of +1, it has 6 Na at 2.29 to 2.45 Å, where As had 11 Na at 2.91 to 3.28 Å (of which 5 Na are now 3.99 to 4.36 Å away), and lies 1.0 Å off the site, and 3 Na atoms have moved 0.6 to 0.8 Å off their sites.", "At a charge of −1 at least one starting structure didn't settle, or rearranged the whole cell, and is left out.", "The remaining notes are on the crystal's structure and ground state.", "At its size, the gap in r²SCAN is typically 20 to 40% too narrow, by our tests, and can be under half the real one."], "on_the_method": {"known_error": "Twenty donors' levels were 0.13 eV from measured ones on average, but the eight deeper than 0.1 eV were 0.3 off and the worst 1.2."}}, "run_times": {"this_property": ["Our DFT code, r²SCAN single point (8 atoms, 75 k-points): 5 s on 4 vCPUs (Intel Xeon).", "Our DFT code, HSE06 single point with band energies (8 atoms, 81 k-points, bands at 1 k-point): 29 s on 16 vCPUs (Intel Xeon).", "Our DFT code, r²SCAN single point with band energies (8 atoms, 144 k-points, bands at 4 k-points): 8 s on 4 vCPUs (Intel Xeon).", "Our DFT code, r²SCAN DFPT Γ-point phonons, permittivity and Born charges with their ground state (8 atoms, 320 k-points, further k-points of its own for the field's response): 54 s on 16 vCPUs (Intel Xeon).", "pydefect, finite-size charge corrections, 11 runs: 2 to 3 s each on 4 vCPUs (AMD EPYC), summing to 27 s.", "Its runs, timed or not, include those on the perfect crystal, and the semilocal search for the defect's structures."]}}